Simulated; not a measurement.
{"property": "core-level binding energies and their shifts (XPS)", "surface": "hydroxylated wurtzite ZnO(0001), with 5.6 bridging OH per nm²", "species": "MoO2Cl2 (dichlorodioxomolybdenum), adsorbed whole. Its Mo is bonded to 1 O of the surface; 2 of its Cl are each bonded to 1 Zn of the surface; 1 of its O is bonded to 1 Zn of the surface. Within the slab 7 Zn–O and 1 O–H bonds opened and 2 Zn–O and 1 O–H bonds formed.", "structure_from": "r²SCAN+rVV10 in our DFT code relaxed it, after a search with a learned potential. It's the lowest structure found in which the adsorbate stays whole, and its reactions, which may lead lower, weren't searched for. In that functional it lies at -3.69 eV from the clean slab and the free adsorbate.", "series": ["Core levels after adsorption of compounds of Mo on hydroxylated wurtzite ZnO(0001), with 5.6 bridging OH per nm², changing the ligands", "Core levels after adsorption of MoO2Cl2 on hydroxylated (0001) faces of semiconductors, changing the compound", "Core levels after adsorption of MoO2Cl2 on hydroxylated crystalline oxides, changing the oxide"], "slab": "The slab was cut from the bulk crystal, with 4 bilayers, of which the lowest 2 are held. It has one OH for every two top Zn, at places that were sought with the learned potential PET-MAD and ranked in r²SCAN+rVV10. Its back has H on half of the O, which fills its bands. Here its cell has 12 H, 56 O, 48 Zn, Mo and 2 Cl in all, on 1.08 nm², which makes 0.92 of the added species per nm². The slab is undoped, so the field of the crystal's spontaneous polarisation isn't screened by carriers.", "definition": "A binding energy is the energy that takes one electron out of that atom's core shell, with the other electrons relaxed and the nuclei held, as in the main line of an X-ray photoelectron spectrum (XPS). It counts from the clean face's vacuum level, with the substrate's own lines held where they are on the clean face, as spectra are aligned in practice. A measured spectrum counts from the sample's Fermi level, and so lies several eV lower, so it's the distances between the lines here, the substrate's included, that compare with one. A shift is this line less the other, so that a positive one is a higher binding energy. Its initial-state part is the change in the depth of the shell's Kohn–Sham level without a hole, and its final-state part is the rest, which is negative where the hole is better screened. Satellites, multiplets and vibrations are left out.", "method": "Plane-wave PAW DFT in VASP 6.6.1, in r²SCAN, HSE06 and PBEsol, all on that one structure, with a cutoff of 450 eV, real-space projectors, Gaussian smearing of 0.05 eV, the Γ point, and the Coulomb kernel cut off across the vacuum. The PAW files are H, O, Zn, Mo_sv and Cl_GW. Each energy is the difference of two self-consistent total energies, with and without the hole (ΔSCF). The hole is spherical and has no spin, and the rest of the core is frozen. The runs have no spin. The electron leaves the slab. Our own classical correction turns the thin slab, with a hole in every cell, into a thick solid with one hole. It treats the hole as a charge in a layered dielectric (after Komsa and Pasquarello, Phys. Rev. Lett. 110, 095505, 2013), whose permittivity is the slab's own answer to a field in r²SCAN. With a hole the bands' fillings are held, with few or no empty bands, so VASP's warnings of too few bands and of their order are expected. The energy is minimised until a step gains under 3 meV, or for at most 16 steps (twice, if those still gain over 30), in PBEsol from the ground state's orbitals, and then in each other functional from the last one's. That aims at the state which grows out of the ground state, though where the hole pulls an empty level down, electrons can drift into it. Charges are Bader's, from critic2, and count the hole's own. They're only a rough guide to a shift, since a hole makes its atom's basin swell, and the border between two atoms of one element moves easily. So a species' gain of Bader electrons overstates what the hole draws from the slab, most of all where its atom is bonded to the surface. A bond here is a distance within about 0.4 Å of the sum of two covalent radii.", "scale": "", "known_errors": "Our lab check was on OH, water and small molecules on oxides, half of them on TiO₂. r²SCAN missed 14 measured shifts between two lines of one element in one sample by 0.30 eV on average, or 11% of their mean size (HSE06 by 0.31 eV and PBEsol by 0.29 eV), and by 1.1 at most, and had the right sign in 14 of the 14 of 0.2 eV or more. It missed 4 distances between lines of unlike elements by 0.34 eV on average, or 0.16% (HSE06 by 0.26 eV and PBEsol by 0.53 eV), and by 0.5 at most. That met our own marks. It had no case like this one, with such a species on this sort of substrate, so these values' errors may be larger. A transition metal's own line in a compound is less sure: r²SCAN missed 6 measured shifts of Ti, Cr, Fe and Co between gases by 0.45 eV on average, or 18% (HSE06 by 0.30 eV). The scale of Mo and Zn is set in a metallic crystal, and carries over to other materials less well. On such scales r²SCAN's binding energies of gases were off from measurements by -0.1 to +0.1 eV for Sn, -1.2 to -0.3 eV for Ti, -1.1 to -0.3 eV for Cr, +0.3 to +0.4 eV for Fe and +0.2 to +0.9 eV for Co (at most 0.3%), and no other element was tested. A distance between such a line and another element's has that error too, and shifts between like compounds should be surer. On the molecules by which we chose the PAW files, r²SCAN's shifts differed on average from those of all-electron PySCF, whose whole core relaxes, by 0.17 eV for Mo (3%; 4 molecules; 0.04 eV in the final-state part alone), 0.09 eV for Cl (3%; 7 molecules; 0.03 eV in the final-state part alone), 0.03 eV for O (2%; 8 molecules; 0.05 eV in the final-state part alone) and 0.14 eV for Zn (6%; 3 molecules; 0.29 eV in the final-state part alone). In tests on a few insulators and semiconductors, a line moved by 0.03 eV on average and 0.16 at most with the holes twice as far apart, at the same coverage (21 holes, in PBEsol); by 0.03 eV on average and 0.10 at most with a thicker slab (9 holes, in PBEsol); by 0.01 eV on average and 0.08 at most with a finer k-mesh (15 holes, in PBEsol); by 0.03 eV on average and 0.13 at most with a cutoff of 600 eV and exact projectors (9 holes, in r²SCAN). Between our thin slabs of one compound, the distance of the substrate's own lines from each other varies by up to about 0.4 eV (0.7 in SrTiO₃). No shift of a surface species from a free molecule was checked against measurements, and such a one also has the error of the face's vacuum level. The lines are for this coverage, and include the field of the species in the other cells. In three PBEsol tests outside metals, a quarter of the coverage moved a line by 0.14 to 0.37 eV, or 14 to 27% of the species' change to the vacuum level. A line also depends on its structure: bonds 0.02 Å shorter moved one molecule's Hf 4f by 0.22 eV.", "doubts_on_the_structure": ["It counts as whole, but has 1 Mo–Cl bond stretched by over 18%, and so has gone part of the way to a reaction."], "not_calculated": "The lines of 4 further sorts of atom in or beside the species.", "substrate": {"about": "Its own lines are of a hole on one atom near the clean slab's middle, which is only 5 Å under its outermost atoms, moved by their initial-state shifts to the mean of that element's atoms there.", "doubt": "This polar slab has a field of its own, which tilted the inner levels by about 0.14 eV a bilayer in a PBEsol test of one ending. That lowers the top's lines against the substrate's own by roughly 0.2 eV, which isn't taken out, and can be most of a shift.", "binding_energy_eV": {"Zn 2p3/2": {"r²SCAN": 1024.07, "HSE06": 1024.06, "PBEsol": 1024.09}, "O 1s": {"r²SCAN": 533.28, "HSE06": 533.11, "PBEsol": 533.52}}, "standard_deviation_of_those_atoms'_levels_in_r²SCAN_eV": {"Zn": 0.13, "O": 0.07}, "electronic_permittivity_in_the_slab's_middle_in_r²SCAN": 4.5, "change_of_the_vacuum_level_from_the_clean_face's_in_r²SCAN_eV": 1.97}, "lines": [{"line": "Mo 3d5/2", "atom": "Mo1", "which_is": "Mo in MoO2Cl2, bonded to 2 O and 2 Cl, and to O of the surface", "atoms_like_it_with_itself": 1, "bond_lengths_ang": {"O": [1.68, 1.76], "Cl": [2.48, 2.69], "surface O": [1.78]}, "height_over_the_clean_face's_outermost_heavy_atom_ang": 1.3, "doubt": "Its energy was slow to settle, probably as electrons drifted into a level that the hole pulls down. So every functional's value may include some or all of that transfer, and a measured line may be split, or lie higher. The functionals differ by over 1 eV, which is far more than usual.", "binding_energy_eV": {"r²SCAN": 235.39, "HSE06": 236.22, "PBEsol": 234.95}, "shifts": [{"from": "free MoO2Cl2's Mo bonded to 2 O and 2 Cl", "eV": {"r²SCAN": -4.22, "HSE06": -4.05, "PBEsol": -4.19}, "initial-state_part_in_r²SCAN_eV": -2.43, "final-state_part_in_r²SCAN_eV": -1.79}], "in_r²SCAN": {"bader_charge_without_and_with_the_hole_e": [2.55, 2.23], "species'_gain_of_bader_electrons_with_the_hole": 0.59, "correction_for_the_hole's_images_already_included_eV": 3.1}}, {"line": "Cl 2p3/2", "atom": "Cl2", "which_is": "Cl in MoO2Cl2, bonded to Mo, and to Zn of the surface", "atoms_like_it_with_itself": 1, "bond_lengths_ang": {"Mo": [2.69], "surface Zn": [2.34]}, "height_over_the_clean_face's_outermost_heavy_atom_ang": 1.0, "binding_energy_eV": {"r²SCAN": 201.93, "HSE06": 201.94, "PBEsol": 201.96}, "shifts": [{"from": "free MoO2Cl2's Cl bonded to Mo", "eV": {"r²SCAN": -4.61, "HSE06": -4.65, "PBEsol": -4.61}, "initial-state_part_in_r²SCAN_eV": -3.23, "final-state_part_in_r²SCAN_eV": -1.38}], "in_r²SCAN": {"bader_charge_without_and_with_the_hole_e": [-0.65, 0.03], "species'_gain_of_bader_electrons_with_the_hole": 0.22, "correction_for_the_hole's_images_already_included_eV": 3.11}}, {"line": "Cl 2p3/2", "atom": "Cl3", "which_is": "Cl in MoO2Cl2, bonded to Mo, and to Zn of the surface", "atoms_like_it_with_itself": 1, "bond_lengths_ang": {"Mo": [2.48], "surface Zn": [2.42]}, "height_over_the_clean_face's_outermost_heavy_atom_ang": 1.0, "binding_energy_eV": {"r²SCAN": 202.45, "HSE06": 202.5, "PBEsol": 202.45}, "shifts": [{"from": "free MoO2Cl2's Cl bonded to Mo", "eV": {"r²SCAN": -4.09, "HSE06": -4.09, "PBEsol": -4.12}, "initial-state_part_in_r²SCAN_eV": -2.67, "final-state_part_in_r²SCAN_eV": -1.42}], "in_r²SCAN": {"bader_charge_without_and_with_the_hole_e": [-0.62, 0.03], "species'_gain_of_bader_electrons_with_the_hole": 0.28, "correction_for_the_hole's_images_already_included_eV": 3.11}}, {"line": "O 1s", "atom": "O4", "which_is": "O in MoO2Cl2, bonded to Mo, and to Zn of the surface", "atoms_like_it_with_itself": 1, "bond_lengths_ang": {"Mo": [1.76], "surface Zn": [2.07]}, "height_over_the_clean_face's_outermost_heavy_atom_ang": 0.8, "binding_energy_eV": {"r²SCAN": 533.91, "HSE06": 533.88, "PBEsol": 534.01}, "shifts": [{"from": "the substrate's own line", "eV": {"r²SCAN": 0.63, "HSE06": 0.77, "PBEsol": 0.48}, "initial-state_part_in_r²SCAN_eV": 0.69, "final-state_part_in_r²SCAN_eV": -0.06}, {"from": "free MoO2Cl2's O bonded to Mo", "eV": {"r²SCAN": -4.49, "HSE06": -4.56, "PBEsol": -4.46}, "initial-state_part_in_r²SCAN_eV": -3.01, "final-state_part_in_r²SCAN_eV": -1.48}], "in_r²SCAN": {"bader_charge_without_and_with_the_hole_e": [-0.97, -0.65], "species'_gain_of_bader_electrons_with_the_hole": 0.34, "correction_for_the_hole's_images_already_included_eV": 3.14}}, {"line": "O 1s", "atom": "O5", "which_is": "O in MoO2Cl2, bonded to Mo", "atoms_like_it_with_itself": 1, "bond_lengths_ang": {"Mo": [1.68]}, "height_over_the_clean_face's_outermost_heavy_atom_ang": 3.0, "doubt": "Its energy was slow to settle, probably as electrons drifted into a level that the hole pulls down. So every functional's value may include some or all of that transfer, and a measured line may be split, or lie higher. ", "binding_energy_eV": {"r²SCAN": 534.24, "HSE06": 534.33, "PBEsol": 534.31}, "shifts": [{"from": "the substrate's own line", "eV": {"r²SCAN": 0.97, "HSE06": 1.22, "PBEsol": 0.78}, "initial-state_part_in_r²SCAN_eV": 1.03, "final-state_part_in_r²SCAN_eV": -0.06}, {"from": "free MoO2Cl2's O bonded to Mo", "eV": {"r²SCAN": -4.15, "HSE06": -4.11, "PBEsol": -4.16}, "initial-state_part_in_r²SCAN_eV": -2.66, "final-state_part_in_r²SCAN_eV": -1.49}], "in_r²SCAN": {"bader_charge_without_and_with_the_hole_e": [-0.78, -0.49], "species'_gain_of_bader_electrons_with_the_hole": 0.38, "correction_for_the_hole's_images_already_included_eV": 3.21}}, {"line": "Zn 2p3/2", "atom": "Zn6", "which_is": "surface Zn bonded to 3 O, and to Cl of the species", "atoms_like_it_with_itself": 1, "bond_lengths_ang": {"O": [1.93, 1.95, 1.98], "species Cl": [2.34]}, "height_over_the_clean_face's_outermost_heavy_atom_ang": -1.3, "binding_energy_eV": {"r²SCAN": 1024.44, "HSE06": 1024.48, "PBEsol": 1024.41}, "shifts": [{"from": "the substrate's own line", "eV": {"r²SCAN": 0.37, "HSE06": 0.42, "PBEsol": 0.32}, "initial-state_part_in_r²SCAN_eV": 0.31, "final-state_part_in_r²SCAN_eV": 0.06}], "in_r²SCAN": {"bader_charge_without_and_with_the_hole_e": [1.25, 1.83], "correction_for_the_hole's_images_already_included_eV": 2.91}}, {"line": "Zn 2p3/2", "atom": "Zn7", "which_is": "surface Zn bonded to 3 O, and to Cl of the species", "atoms_like_it_with_itself": 1, "bond_lengths_ang": {"O": [1.95, 1.95, 1.96], "species Cl": [2.42]}, "height_over_the_clean_face's_outermost_heavy_atom_ang": -1.4, "binding_energy_eV": {"r²SCAN": 1024.78, "HSE06": 1024.83, "PBEsol": 1024.71}, "shifts": [{"from": "the substrate's own line", "eV": {"r²SCAN": 0.71, "HSE06": 0.77, "PBEsol": 0.62}, "initial-state_part_in_r²SCAN_eV": 0.71, "final-state_part_in_r²SCAN_eV": 0.0}], "in_r²SCAN": {"bader_charge_without_and_with_the_hole_e": [1.24, 1.82], "correction_for_the_hole's_images_already_included_eV": 2.9}}, {"line": "O 1s", "atom": "O8", "which_is": "surface O bonded to Zn, and to Mo of the species", "atoms_like_it_with_itself": 1, "bond_lengths_ang": {"Zn": [2.02], "species Mo": [1.78]}, "hydrogen_bonds": ["accepted from O, 1.92 Å from the H"], "height_over_the_clean_face's_outermost_heavy_atom_ang": 0.6, "binding_energy_eV": {"r²SCAN": 533.95, "HSE06": 533.91, "PBEsol": 534.06}, "shifts": [{"from": "the substrate's own line", "eV": {"r²SCAN": 0.67, "HSE06": 0.79, "PBEsol": 0.53}, "initial-state_part_in_r²SCAN_eV": 0.69, "final-state_part_in_r²SCAN_eV": -0.02}], "in_r²SCAN": {"bader_charge_without_and_with_the_hole_e": [-1.02, -0.68], "correction_for_the_hole's_images_already_included_eV": 3.13}}, {"line": "O 1s", "atom": "O9", "which_is": "surface O bonded to 2 H and Zn", "atoms_like_it_with_itself": 1, "bond_lengths_ang": {"H": [0.98, 1.0], "Zn": [2.04]}, "hydrogen_bonds": ["donated to O, 1.67 Å from the H", "donated to O, 1.92 Å from the H"], "height_over_the_clean_face's_outermost_heavy_atom_ang": 0.6, "binding_energy_eV": {"r²SCAN": 536.09, "HSE06": 536.06, "PBEsol": 536.01}, "shifts": [{"from": "the substrate's own line", "eV": {"r²SCAN": 2.81, "HSE06": 2.94, "PBEsol": 2.49}, "initial-state_part_in_r²SCAN_eV": 1.0, "final-state_part_in_r²SCAN_eV": 1.81}], "in_r²SCAN": {"bader_charge_without_and_with_the_hole_e": [-1.32, null], "correction_for_the_hole's_images_already_included_eV": 3.05}}, {"line": "Zn 2p3/2", "atom": "Zn10", "which_is": "surface Zn bonded to 4 O, and to O of the species", "atoms_like_it_with_itself": 1, "bond_lengths_ang": {"O": [1.98, 2.0, 2.08, 2.21], "species O": [2.07]}, "height_over_the_clean_face's_outermost_heavy_atom_ang": -1.1, "binding_energy_eV": {"r²SCAN": 1024.17, "HSE06": 1024.19, "PBEsol": 1024.13}, "shifts": [{"from": "the substrate's own line", "eV": {"r²SCAN": 0.1, "HSE06": 0.13, "PBEsol": 0.04}, "initial-state_part_in_r²SCAN_eV": -0.13, "final-state_part_in_r²SCAN_eV": 0.23}], "in_r²SCAN": {"bader_charge_without_and_with_the_hole_e": [1.34, 1.93], "correction_for_the_hole's_images_already_included_eV": 2.91}}], "agreement_of_the_functionals": {"shifts_whose_sign_they_agree_on": 11, "shifts_whose_sign_they_disagree_on": 0, "other_shifts_within_0.1_eV_of_zero_in_one_or_more": 1, "their_mean_span": "0.18 eV, or 8% of the shifts' mean size"}, "clean_face's_top_atoms'_binding_energies_in_r²SCAN_eV": ["O bonded to H and 3 Zn, 0.0 Å deep: 534.63", "Zn bonded to 5 O, 1.1 Å deep: 1024.53", "Zn bonded to 4 O, 1.4 Å deep: 1024.38", "O bonded to 4 Zn, 1.7 Å deep: 533.29", "O bonded to 4 Zn, 2.1 Å deep: 533.06"], "structure": {"about": "In Å, with z along the outward normal. The atoms with lines are numbered, and the rest of the species and the slab's nearest atoms follow.", "cell_ang": [[11.174, 0.0, 0.0], [-5.587, 9.677, 0.0], [0.0, 0.0, 24.0]], "atoms": ["Mo1 0.00 0.00 0.00", "Cl2 -2.66 -0.29 -0.33", "Cl3 -0.29 -2.43 -0.37", "O4 1.67 -0.20 -0.49", "O5 -0.01 0.21 1.67", "Zn6 -3.07 -0.24 -2.64", "Zn7 -0.29 -1.99 -2.74", "O8 -0.40 1.56 -0.75", "O9 -2.72 3.18 -0.74", "Zn10 2.52 -0.20 -2.39", "H -2.02 2.55 -0.48", "H -2.32 4.10 -0.67", "O -4.90 -0.10 -3.23", "O 0.58 -0.29 -3.13", "O -2.13 1.33 -3.30", "O -2.19 -1.92 -3.20", "O 0.72 -3.63 -3.13", "O 3.23 1.46 -3.21", "O 3.28 -1.83 -3.26", "Zn -0.26 1.47 -2.77", "Zn -3.06 2.95 -2.74", "O 4.45 -0.24 -1.32", "O -1.70 5.59 -1.09", "H 4.35 -0.27 -0.37", "Zn 0.67 -3.51 -5.14", "O -2.08 4.51 -3.37", "Zn -6.01 -1.62 -2.64", "O -0.29 -1.88 -5.76", "Zn 5.10 1.42 -2.43", "O 0.64 3.11 -3.18", "Zn 0.64 -0.24 -5.13", "Zn -2.20 -1.86 -5.21", "Zn -4.96 -0.19 -5.18", "Zn -2.17 1.37 -5.27"]}, "run_times": ["the ground state of a slab in VASP, in PBEsol and then r²SCAN and then HSE06, with its answer to a field (119 atoms): 2,468 s on 16 vCPUs (Intel Xeon).", "a core hole of a slab in VASP, in PBEsol and then r²SCAN and then HSE06, 10 runs (119 atoms): 1,189 to 2,535 s each on 16 vCPUs (AMD EPYC, Intel Xeon)."]}